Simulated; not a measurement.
{"formula": "ReTe2Cl12", "space_group": "P-1", "property": "relaxed structure and formation energy", "method": {"name": "r²SCAN+rVV10", "program": "our DFT code", "known_error": "On crystals of molecules or chains in our tests, it missed measured formation enthalpies by 0.07 eV per atom and volumes by 3% on average. Its competing phases and elements may have used any of our builds. Put on one zero, their energies agreed within 0.13 meV per atom in nine of ten, but about one magnetic run in fifty ended in another state."}, "notes": ["A learned potential took the relaxation's first steps, and DFT finished it. No distortion of lower symmetry was looked for, except any that an order of spins or orbitals brings, so the crystal may be unstable against one.", "The values with spin–orbit coupling rest on a further run, with no atom moved and the spins started along c. All the others leave it out. In our tests on six compounds, our DFT code and VASP differed by 0.01 eV per atom on average in the coupling's effect on the formation energy.", "The hull is built from a list of measured and predicted phases of these elements, in the same method. Most of those were relaxed by a learned potential and then loosely by DFT, which in a few left the potential's cell as it was.", "In our tests the cohesive energies of 22 transition metals missed by 0.4 eV per atom on average, and a compound carries its elements' errors in proportion.", "The cohesive energy is relative to free atoms, and not to free molecules.", "A label such as Cl1 counts that element's sites, in the structure's order.", "The formation energy is relative to hcp Re, trigonal Te and Cl₂ molecules.", "Its gap is called direct or indirect in the zone of the magnetic cell, which is twice as large as the crystal's primitive cell and folds its bands.", "Without a U, the gap in r²SCAN+rVV10 of a compound with moments on an open d shell can be several times too narrow.", "With spin–orbit coupling a gap in r²SCAN+rVV10 is usually too narrow, so it needn't be nearer the real one than the gap without.", "The magnetic orders were compared without spin–orbit coupling, which is strong on Re, and can change which is lowest.", "r²SCAN+rVV10 can choose the wrong magnetic order, or give one to a crystal that really has none."], "caution": "Some of these results are doubtful; see the notes after them.", "values": {"formation_energy_eV_per_atom": -0.85, "energy_above_hull_meV_per_atom": 0, "cohesive_energy_eV_per_atom": 2.77, "band_gap_eV": 1.57, "gap_is_direct": false, "least_direct_gap_eV": 1.65, "density_g_per_cm3": 3.56, "volume_Å3_per_atom": 26.94, "magnetic_order": "antiferromagnetic", "kind_of_order_is_decided_in_this_method": true, "net_moment_μB_per_formula_unit": 0.0, "formation_energy_with_spin_orbit_eV_per_atom": -0.839, "band_gap_with_spin_orbit_eV": 1.41, "dimensions_of_bonding": 0, "is_polar": false, "nearest_neighbours_Å": {"Te–Cl": 2.33, "Re–Cl": 2.35}, "neighbours": {"Re": "6 Cl (4 at 2.35 and 2 at 2.36 Å) [ReCl₆ octahedron]", "Te": "3 Cl (1 at 2.33 and 2 at 2.34 Å) [TeCl₃ trigonal pyramid]", "Cl1, Cl3 and Cl4": "1 Re at 2.35 to 2.36 Å", "Cl2, Cl5 and Cl6": "1 Te at 2.33 to 2.34 Å"}, "lowest_mixture_of_other_formulas": [{"formula": "TeCl4", "space_group": "C2/c", "share_of_atoms": 0.667, "formation_energy_eV_per_atom": -0.803, "structure_is_from": "the Materials Project"}, {"formula": "ReCl4", "space_group": "P2/c", "share_of_atoms": 0.333, "formation_energy_eV_per_atom": -0.897, "structure_is_from": "the Materials Project"}], "energy_above_that_mixture_meV_per_atom": -16}, "measured": ["Measured on ReTe2Cl12 (R-3): volume 28.20 Å³/atom (diffraction)."], "structure": {"cell": {"a": 6.472, "b": 6.933, "c": 10.589, "alpha": 71.52, "beta": 88.54, "gamma": 64.7}, "sites": [["Re", "1a", 0, 0, 0], ["Te", "2i", 0.2578, 0.5034, 0.75], ["Cl", "2i", -0.0026, 0.2408, 0.7845], ["Cl", "2i", 0.0283, 0.2646, 0.4342], ["Cl", "2i", 0.0789, 0.2218, 0.1018], ["Cl", "2i", 0.3989, 0.7818, 0.0104], ["Cl", "2i", 0.4383, 0.7429, 0.6941], ["Cl", "2i", 0.4897, 0.2633, 0.6387]], "relaxed_in": "r²SCAN+rVV10", "before_relaxation": {"source": "a calculated one from the Materials Project", "space_group": "P-1", "cell": {"a": 6.628, "b": 7.136, "c": 10.885, "alpha": 70.97, "beta": 87.81, "gamma": 64.05}, "sites": [["Re", "1a", 0, 0, 0], ["Te", "2i", 0.2571, 0.4971, 0.757], ["Cl", "2i", 0.0035, 0.236, 0.7898], ["Cl", "2i", 0.0246, 0.2744, 0.421], ["Cl", "2i", 0.0689, 0.2203, 0.0983], ["Cl", "2i", 0.3949, 0.7845, 0.0129], ["Cl", "2i", 0.4308, 0.7304, 0.7006], ["Cl", "2i", 0.4839, 0.2675, 0.646]]}}, "notes_on_the_results": {"notes": ["The strongest bonds, judged by their lengths, form separate ReCl₆ and TeCl₃ groups, and the shortest contact between those is Te–Cl at 2.91 Å.", "Another structure of this formula, a measured one (COD 2002804) in space group R-3, lies 1 meV per atom below the crystal, which counts as a tie, and its volume is about 2% larger.", "Its band edges weren't searched for again with spin–orbit coupling, so its gap with that may be too wide."]}, "run_times": {"relaxation_and_ground_state": ["Our DFT code, r²SCAN+rVV10 single point, 15 runs (spin-polarised): from 5 s (15 atoms, 18 k-points, light settings) to 13 s (30 atoms, 12 k-points, light settings) on 16 vCPUs (AMD EPYC), summing to 1.8 min.", "Our DFT code, r²SCAN+rVV10 single point (15 atoms, 18 k-points, light settings): 10 s on 4 vCPUs (AMD EPYC).", "Our DFT code, r²SCAN+rVV10 relaxation, 4 runs (spin-polarised): from 22 s (15 atoms, 108 k-points, 2 steps) to 34 s (30 atoms, 54 k-points, 4 steps) on 16 vCPUs (AMD EPYC), summing to 1.8 min.", "Our DFT code, r²SCAN+rVV10 single point with band energies, 3 runs (30 atoms, spin-polarised): from 21 s (12 k-points, bands at 12 k-points) to 96 s (54 k-points, bands at 87 k-points) on 16 vCPUs (AMD EPYC), summing to 3.4 min.", "Our DFT code, r²SCAN+rVV10+SOC single point with band energies (30 atoms, 12 k-points, bands at 12 k-points): 51 s on 16 vCPUs (AMD EPYC).", "Together these used 2.1 vCPU-hours."]}}